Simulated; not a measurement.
{"step": "Ru(Me-amd)2(CO)2* → Ru(CH3NC(CH3)NCH2)(Me-amd)(CO)2* + H*", "covered_by": "C2H5*, 7 in the cell, or 4.4 a nm²", "abbreviations": {"Me-amd": "N,N'-dimethylacetamidinate, C4H9N2"}, "face": "Ru(0001)", "about": "Part of a network of reactions for the thermal atomic layer deposition of Ru on itself. The slab was cut from the crystal at rev-vdW-DF2's lattice (a = 2.711, c = 4.276 Å), and is 6.4 Å thick, with its lowest 50% of atoms held. In rev-vdW-DF2's tests of this slab with Cl, CO and an adatom, a finer k-mesh than the energies' moved an energy of adsorption by up to 0.01 eV (0.5%), a wider cell (where the site was the same) by 0.01 eV (0.6%), and more held layers by 0.07 eV (3.3%), where the percentages are of those energies' mean size.", "method": "Plane-wave PAW DFT in our DFT code. rev-vdW-DF2 made the structures and vibrations, from starts that learned potentials proposed, and r²SCAN+rVV10, optB88-vdW and RPBE are single points on those structures. optB88-vdW is close kin to rev-vdW-DF2, so their agreement shows little. RPBE has no dispersion, so it binds large fragments too weakly, to the slab and to each other. A star marks what is adsorbed. Energies are electronic, with no zero-point energy unless they say so. PET-MAD ran with D3 dispersion. The slab is Ru100, with its lowest 50 atoms held, in a cell of 1.59 nm² by 27.5 Å, with a dipole correction. Its k-mesh is 2×2 shifted for structures and 3×3 shifted for energies, which are extrapolated from a Gaussian smearing of 0.2 eV. Each energy had a search for lower electronic states. rev-vdW-DF2's also tested for a magnet, and the other methods have spin only where it found one. In a bond or a structure the slab's atoms are marked (s) and the layer's (l), and z is from the slab's highest atom under the layer alone. Atoms count as bonded within 1.22 times the sum of their covalent radii plus 0.1 Å, and hollows of different stacking aren't told apart. Wavenumbers are with the slab held still, so by the reduced mass the stretch of a bond to one of its atoms is too low, by up to about half where that atom is much the lighter. The layer is held still too, so the stretch of a heavy atom's bond to one of its light atoms can be several times too low. The layer's copies are spectators, and whatever the equation names is added to them. Every structure has that same count, which stay whole on the slab but are arranged anew, and its energy is taken against the layer alone, as its own search arranged it, which needn't be the lowest way. What is added can squeeze the spectators into the rest of a small cell, which can cost more than on a wide face at this coverage. Only a metal atom that is added, bare or in a complex, may bond to spectators, and not if one of its ligands is their like. Any other bond to one counts as another species, and so as another step. Whether such a layer would form, or last at a process's temperature, isn't tested here. Each reactant and product is at its lowest found, in a cell of its own with the whole layer. But Ru(Me-amd)2(CO)2* was sought by landing the free molecule, so a lower form may lie behind a barrier. A path may pass through such a form, and the values still count from the given one.", "the_layer_alone_in_rev-vdW-DF2": {"copies_by_their_bonds": {"C to 3 Ru; H to 1 Ru (×2)": 6, "C to 2 Ru; H to 1 Ru": 1}}, "search": "The learned potential PET-MAD began 18 scans and 40 guesses with the bonds half made, tried tops in 112 further arrangements of the spectators, and refined the lowest. A further search put DFT's top on the clean face among the spectators. DFT tried only the lowest few paths, and a lower one may exist. Moves between sites, of the spectators too, are taken to be faster than the step.", "known_errors": ["Against 15 barriers of small molecules on Ru, Rh, Ir and NiAl, derived from measurements (three are those of functionals that match molecular beams, one of them RPBE), the mean absolute error was 0.41 eV (46% of the mean size) in rev-vdW-DF2, 0.50 (55%) in r²SCAN+rVV10, 0.35 (39%) in optB88-vdW and 0.16 (18%) in RPBE. On average rev-vdW-DF2 put the 7 from the gas 0.56 eV (77%) too low, the 5 splittings on the surface 0.29 eV (31%) too low and the 3 recombinations 0.28 eV (22%) too high. In rev-vdW-DF2, 29 differences between them of over 0.2 eV (0.87 on average) were 58% off, and 86% had the right sign. So rev-vdW-DF2 missed our pass mark (0.2 eV and 25%, with differences under 50% off and 85% right in sign). RPBE met it. Trends between faces are barely tested. No measured case had a halogen, a precursor or a large ligand, or was on Mo or a silicide.", "In all 26 whole reactions that were checked against tabulated enthalpies (of metal halides, carbonyls and RuO₄), all four methods put the way from the gaseous precursor to the film too far uphill, by a mean 1.6 to 1.9 eV a molecule (47% to 57% of the mean size). Their spread doesn't show this error, and how it's shared among the steps is unknown.", "That check is of clean faces. Among spectators only two values were checked, water's binding among O on Ru and CO's barrier to burning among O on Rh (with 0.44 of a layer, against the measured 0.5), and the mean absolute error was 0.18 eV (20% of the mean size) in rev-vdW-DF2, 0.33 (37%) in r²SCAN+rVV10, 0.18 (21%) in optB88-vdW and 0.27 (30%) in RPBE. These are too few for a pass.", "A lower arrangement may exist. A fragment that is no step's reactant has seldom had such a start.", "Of 161 random states and tops on covered faces, a search twice as long from another seed found one lower by over 0.1 eV for 29 (18%), by 1.12 eV at most, and only a higher one for 25. It found one for 1 of the 2 that had none.", "In 14 random cases with no spin in the narrower cells, VASP's r²SCAN+rVV10 gave the saddles' heights over their two ends within 0.008 eV of this program's on average (1.0% of their mean size), and 0.04 eV at worst."], "outcome": "The top is a saddle that was converged on DFT's forces, with a negative curvature along its mode. DFT relaxations from its two sides gave the structures before and after it. Those could stop at 0.05 eV/Å, so either may be a shelf and no true minimum.", "top_above_the_reactants_eV": {"covered": {"rev-vdW-DF2": 0.49, "r²SCAN+rVV10": 0.53, "optB88-vdW": 0.62, "RPBE": 0.5, "range": "0.13 eV, 24% of their mean size (0.13 eV without RPBE)"}, "clean": {"rev-vdW-DF2": 0.41, "r²SCAN+rVV10": 0.45, "optB88-vdW": 0.49, "RPBE": 0.46}}, "top_above_the_free_molecule_eV": {"covered": {"rev-vdW-DF2": -1.43, "r²SCAN+rVV10": -2.02, "optB88-vdW": -1.58, "RPBE": 3.21, "range": "5.23 eV, 254% of their mean size (0.59 eV without RPBE)", "signs": "differ, but only by RPBE's"}, "clean": {"rev-vdW-DF2": -4.31, "r²SCAN+rVV10": -5.08, "optB88-vdW": -4.12, "RPBE": -0.32}}, "rise_of_the_top_from_the_clean_face_eV": {"rev-vdW-DF2": 2.88, "r²SCAN+rVV10": 3.06, "optB88-vdW": 2.54, "RPBE": 3.53, "range": "0.99 eV, 33% of their mean size (0.52 eV without RPBE)", "signs": "agree"}, "entrance": "PET-MAD pressed the molecule through the layer onto the slab and lifted it off in several ways, and DFT relaxed only the highest point of the lowest one or two, with the height of its centre held and springs that keep its bonds from stretching far, which can raise it. A point whose layer then moved by over 0.8 Å is passed over, so the easiest way in may be lower. It lay 5.4 Å from the slab, and at 0.01 eV against the free molecule in rev-vdW-DF2. So no clear barrier over the gas was seen, but the potential may hide one further in. The layer moved by up to 0.7 Å in that relaxation, so a point further in may lie higher.", "rates": {"about": "By transition-state theory, at kT/h over the highest in free energy of the top and the two sides, with no tunnelling, diffusion or count of equivalent paths. Where two fragments meet, a constant is per site, and is to be multiplied by both coverages. The adsorbate's atoms vibrate harmonically on a rigid slab, with imaginary modes and those under 50 cm⁻¹ raised to that, which understates the entropy of what is loosely bound. They leave out the layer's own vibrations and the entropy of its arrangements. The products apart have no energy here, so no rise to them is counted.", "°C": [200, 300, 400], "forward": {"rev-vdW-DF2_zero_point_change_to_the_top_eV": -0.17, "rev-vdW-DF2_prefactor_over_the_top_at_300_°C_per_s": "9.2e+12", "log10_rate_constant_per_s": {"rev-vdW-DF2": [9.4, 10.1, 10.6], "r²SCAN+rVV10": [9.1, 9.8, 10.3], "optB88-vdW": [8.1, 9.0, 9.7], "RPBE": [9.4, 10.0, 10.5], "range": [1.3, 1.1, 0.9], "range_without_RPBE": [1.3, 1.1, 0.9]}}, "from_the_gas": {"about": "Of an ideal gas that is trapped at every collision, and then either leaves or takes this step, on 15 sites a nm². It assumes a free way to where the path begins, which may be a ready hole in the layer, so the real chance may be orders of magnitude lower.", "collisions_per_site_and_s_at_10_Pa": [4500.0, 4100.0, 3700.0], "log10_chance_per_collision_if_the_way_in_is_free": {"rev-vdW-DF2": [0.0, 0.0, -0.2], "r²SCAN+rVV10": [0.0, 0.0, 0.0], "optB88-vdW": [0.0, 0.0, 0.0], "RPBE": [-44.3, -38.6, -34.5], "range": [44.3, 38.6, 34.5], "range_without_RPBE": [0.0, 0.0, 0.2]}}}, "in_rev-vdW-DF2": {"apart": {"Ru(Me-amd)2(CO)2*": "Ru to 3 Ru; N to 1 Ru; C to 3 Ru (×2); O to 1 Ru (×2)"}, "along_the_path": {"before": {"eV_against_the_top_on_the_structures_mesh": -0.5, "parting_C28–H31_Å": 1.11, "bonded": "Ru to 3 Ru; N to 1 Ru; C to 3 Ru (×2); O to 1 Ru (×2)"}, "top": {"eV_against_the_top_on_the_structures_mesh": 0.0, "parting_C28–H31_Å": 1.49, "bonded": "Ru to 3 Ru; N to 1 Ru; C to 1 Ru; H to 1 Ru; C to 3 Ru (×2); O to 1 Ru (×2)"}, "after": {"eV_against_the_top_on_the_structures_mesh": -0.56, "parting_C28–H31_Å": 2.3, "bonded": "Ru to 3 Ru; N to 1 Ru; C to 1 Ru; H to 3 Ru; C to 3 Ru (×2); O to 1 Ru (×2)"}}, "at_the_top": {"bonds_to_the_slab_Å": {"Ru1–Ru(s)": [2.75, 2.83, 2.92], "N27–Ru(s)": [2.23], "C28–Ru(s)": [2.3], "H31–Ru(s)": [1.7], "C32–Ru(s)": [2.15, 2.15, 2.24], "O33–Ru(s)": [2.16], "C34–Ru(s)": [2.03, 2.2, 2.23], "O35–Ru(s)": [2.14]}, "own_bonds_Å": {"Ru1–N6": 2.1, "C2–N6": 1.45, "N6–C7": 1.33, "C7–C8": 1.5, "Ru1–N12": 2.18, "C7–N12": 1.33, "N12–C13": 1.44, "Ru1–N21": 2.12, "C17–N21": 1.44, "N21–C22": 1.3, "C22–C23": 1.5, "Ru1–N27": 2.27, "C22–N27": 1.4, "N27–C28": 1.47, "Ru1–C32": 2.02, "C32–O33": 1.26, "Ru1–C34": 2.02, "C34–O35": 1.27}, "bader_charge_e": -1.26, "bader_charges_e": {"Ru1": 1.03, "C2": 0.37, "N6": -1.1, "C7": 1.05, "C8": 0.01, "N12": -1.13, "C13": 0.37, "C17": 0.36, "N21": -1.13, "C22": 0.99, "C23": 0.01, "N27": -1.02, "C28": 0.14, "C32": 0.32, "O33": -1.08, "C34": 0.32, "O35": -1.08}, "work_function_eV": {"the_layer_alone": 3.65, "with_it": 3.11}, "wavenumbers_cm-1": "974i 58 66 76 88 94 100 112 122 130 142 147 162 162 170 182 189 195 201 215 225 254 262 273 289 309 323 327 337 364 365 382 391 398 407 427 471 492 518 531 544 556 576 586 592 681 718 779 805 922 929 991 1004 1007 1049 1065 1078 1081 1088 1100 1120 1125 1131 1143 1180 1268 1340 1344 1348 1364 1374 1382 1386 1393 1412 1414 1420 1423 1431 1433 1437 1445 1450 1454 1509 1556 1591 1722 2883 2903 2907 2937 2948 2954 2962 2973 2975 2984 2994 3003 3016 3023 3023 3057 3074", "to_the_nearest_spectators_Å": ["H30–H(l) 2.04", "H29–H(l) 2.11", "O33–H(l) 2.13"], "structure_Å": "Ru1 0.00 0.00 2.35; C2 -1.42 2.32 4.26; H3 -2.13 2.30 5.10; H4 -1.87 2.88 3.44; H5 -0.52 2.88 4.57; N6 -1.10 0.97 3.85; C7 -1.23 -0.10 4.64; C8 -1.95 -0.07 5.96; H9 -3.02 0.17 5.81; H10 -1.53 0.70 6.62; H11 -1.88 -1.03 6.47; N12 -0.62 -1.15 4.10; C13 -0.83 -2.51 4.53; H14 -1.65 -2.60 5.25; H15 0.08 -2.94 4.98; H16 -1.10 -3.14 3.67; C17 2.09 1.09 4.61; H18 3.13 0.95 4.96; H19 1.41 0.82 5.44; H20 1.93 2.15 4.37; N21 1.79 0.28 3.45; C22 2.32 -0.88 3.20; C23 3.34 -1.54 4.07; H24 3.42 -2.61 3.86; H25 3.08 -1.41 5.13; H26 4.34 -1.09 3.91; N27 1.71 -1.46 2.09; C28 1.46 -2.91 2.13; H29 0.81 -3.21 2.97; H30 2.39 -3.49 2.19; H31 0.28 -2.97 1.24; C32 -1.73 -0.63 1.50; O33 -2.74 -1.13 2.08; C34 -0.01 1.80 1.43; O35 -0.04 2.93 1.99; Ru(s) -0.28 -1.32 -0.05; Ru(s) -1.60 1.01 0.13; Ru(s) 1.17 1.00 -0.02; Ru(s) 2.43 -1.30 -0.02; Ru(s) 1.18 -3.65 -0.03; Ru(s) -3.04 -1.32 -0.05; Ru(s) -0.24 3.42 -0.09; H(l) 3.59 -4.78 3.23; H(l) -0.39 -4.83 2.36; H(l) -3.54 -2.77 3.17"}}, "notes": ["Ru(Me-amd)2(CO)2* is bound differently on the clean face (Ru to 2 Ru; N to 1 Ru (×3); H to 1 Ru; N to 2 Ru; C to 1 Ru), so the two faces' values are of unlike states.", "The two faces' tops are bound in unlike ways, so their difference includes a change of path.", "In RPBE the reactant lies above the free molecule at this structure, so barriers and rates from that state mean little there."], "run_times": ["a search for a fragment's layers with the learned potential PET-MAD (226 atoms): 10,704 s on 16 vCPUs (Intel Xeon).", "anneals by molecular dynamics, and relaxations with a learned potential, and not DFT (149 atoms): 93 s on one shared H100.", "relaxations with a learned potential, and not DFT (149 atoms): 5 s on one shared H100.", "rev-vdW-DF2 relaxation of a slab in our DFT code, 5 runs (149 atoms): 205 to 1,363 s each on 16 vCPUs (AMD EPYC, Intel Xeon).", "rev-vdW-DF2 single point on a slab in our DFT code, with a search for lower electronic states, 3 runs (149 atoms): 79 to 1,358 s each on 16 vCPUs (AMD EPYC, Intel Xeon).", "a search for a fragment's poses with the learned potential PET-MAD (135 atoms): 962 s on 16 vCPUs (AMD EPYC).", "a search for a step's saddles with the learned potential PET-MAD, 3 runs (135 to 184 atoms): 1,964 to 2,424 s each on 16 vCPUs (AMD EPYC, Intel Xeon).", "a search for a fragment's poses among spectators with the learned potential PET-MAD (184 atoms): 3,617 s on 16 vCPUs (Intel Xeon).", "rev-vdW-DF2 search for a saddle and its ends in our DFT code, with the learned potential PET-MAD choosing the steps, 3 runs (184 atoms): 1,429 to 3,949 s each on 16 vCPUs (Intel Xeon).", "r²SCAN+rVV10 single point on a slab in our DFT code, with a search for lower electronic states, 2 runs (149 to 184 atoms): 505 to 516 s each on 16 vCPUs (AMD EPYC).", "optB88-vdW single point on a slab in our DFT code, with a search for lower electronic states, 2 runs (149 to 184 atoms): 314 to 349 s each on 16 vCPUs (Intel Xeon).", "RPBE single point on a slab in our DFT code, with a search for lower electronic states, 2 runs (149 to 184 atoms): 115 to 374 s each on 16 vCPUs (AMD EPYC, Intel Xeon).", "a run of our DFT code that needed more memory (184 atoms): 791 s on 16 vCPUs (Intel Xeon).", "rev-vdW-DF2 single point on a slab in our DFT code, with a search for lower electronic states (184 atoms): 472 s on 32 vCPUs (AMD EPYC).", "rev-vdW-DF2 force constants of an adsorbate by finite differences in our DFT code, 6 runs (184 atoms): 1,482 to 4,244 s each on 16 vCPUs (AMD EPYC, Intel Xeon)."]}